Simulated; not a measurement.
{"material": "Pnma SrHfO₃(001) on Im-3m Ta(110)", "what": "A dielectric film's permittivity, and the inverse capacitance of its ideal interface, calculated in r²SCAN+rVV10", "check_against_measurements": "The interface capacitance from this method failed its check against measurements, so it is only an ideal, abrupt interface's and shouldn't be taken for a real device's. On six measured capacitors it did worse than guessing, being about 60 m²/F too low for two of amorphous Al₂O₃, for which sapphire stood in, and from 7 too low to 9 too high for the others. The permittivities were far better than guessing, but also missed the bars that were set beforehand: the static one through a few crystals with soft modes, and the electronic one narrowly.", "cell": {"method": "Both lattices are from r²SCAN+rVV10 in VASP, and the electrode is strained to fit the film. This is the pair's smallest fit, whose faces needn't be those that would grow. The learned potential PET-MAD, with D3's dispersion, relaxed 30 placings and chose the endings and how the two lie. r²SCAN+rVV10 in our DFT code then relaxed the stack to 0.01 eV/Å, within any symmetry that it nearly had, and with the electrode's last 3 Å held where that potential left it. The DFT runs have no spin. It wasn't searched for unstable modes, and nothing tests whether the two would react.", "film": {"bulk_lattice_lengths_A": [5.779, 8.146, 5.761], "atoms": 90, "thickness_between_outer_atoms_A": 25.1, "plane_at_the_interface_before_relaxing": "2 O"}, "electrode": {"bulk_lattice_lengths_A": [3.294, 3.294, 3.294], "atoms": 30, "thickness_between_outer_atoms_A": 9.4, "plane_at_the_interface_before_relaxing": "6 Ta", "strain_in_the_plane": "+1.3% and +1.0%"}, "shortest_distance_across": "1.96 Å, from the electrode's Ta to the film's O"}, "definitions": "The permittivity is along the film's normal. For a film of thickness t, 1/C per area is t/(ε ε₀) plus this one interface's inverse capacitance, and a capacitor's other interface adds its own. t counts from where the film would begin if all its atoms had the density of its middle, and each Å by which that plane is moved into the film adds 11.29/ε m²/F. A negative value only means that the film acts thinner than t. The added oxide thickness is the same quantity in Å of SiO₂. The electrode's imperfect screening is included. A small part of that, the Fermi level's rise within its bands, was worked out from its levels outside the program. Here t counts from 1.18 Å above the electrode's highest atom. Our DFT code's own output counts t from the input's dielectric_boundary, midway between the two sides, and lacks that small part, so it prints another value.", "with_relaxed_ions": {"method": "r²SCAN+rVV10, on 5×3 k-points with 0.15 eV of Gaussian smearing. A charged sheet over the film draws in 3×10¹² electrons per cm², and the values come from a straight line through the potential's change in the film. The ions relax in its field, at 0 K, with the film free along its normal and in shear but clamped in its plane. Constant forces cancel those that the first relaxation left.", "program": "Our DFT code (PAW, 500 eV)", "known_error": "The permittivity was a median of 4% from measurements at room temperature, on 39 crystals, but four of the five measured above 30 came out 18 to 110% too high. The inverse capacitance failed its check, and in trials on about 40 stacks a thicker film, a tighter relaxation or an electrode's finer k-mesh moved it by up to 0.8 m²/F, but for one that then fell into another structure.", "errors_from_the_lines_bend_and_any_leak_alone": {"permittivity": 0.2, "inverse_capacitance_m2_per_F": 0.05}, "static_permittivity": 26.0, "inverse_interface_capacitance_m2_per_F": -0.5, "added_oxide_thickness_A": -0.2}, "with_frozen_ions": {"method": "r²SCAN+rVV10, on 5×3 k-points with 0.15 eV of Gaussian smearing. A charged sheet over the film draws in 3×10¹² electrons per cm², and the values come from a straight line through the potential's change in the film. The ions are frozen.", "program": "Our DFT code (PAW, 500 eV)", "known_error": "The permittivity was 5% too high on average, against 36 measured crystals. This inverse capacitance wasn't compared with measurements. A k-mesh twice as fine moved it by up to 0.3 m²/F on ten electrodes. VASP repeated it within 0.5 on five of the six stacks that had a value in both codes.", "errors_from_the_lines_bend_and_any_leak_alone": {"permittivity": 0.007, "inverse_capacitance_m2_per_F": 0.06}, "electronic_permittivity": 4.13, "inverse_interface_capacitance_m2_per_F": -2.0, "added_oxide_thickness_A": -0.7}, "bulk_crystal": {"method": "The dielectric response of the film's bulk crystal in r²SCAN+rVV10, along the film's normal, at 0 K and in a fixed cell", "program": "our DFT code", "known_error": "Against measurements, the electronic value was 5% too high on average (41 crystals). The static one was a median of 5% off (43), but up to 60% too high where a mode is soft, and over three times too high in rutile.", "pressure_at_this_lattice_GPa": -0.3, "static_permittivity": 25.9, "electronic_permittivity": 4.13}, "structure": {"about": "As relaxed above. The first 90 atoms are the film's.", "cell_in_the_plane_A": [[5.779, 0.0], [0.0, 8.146]], "symbols": "O O O Sr Hf Hf Sr O O O O O O Sr Hf Hf Sr O O O O O O Sr Hf Hf Sr O O O O O O Sr Hf Hf Sr O O O O O O Sr Hf Hf Sr O O O O O O Sr Hf Hf Sr O O O O O O Sr Hf Hf Sr O O O O O O Sr Hf Hf Sr O O O O O O Sr Hf Hf Sr O O O Ta Ta Ta Ta Ta Ta Ta Ta Ta Ta Ta Ta Ta Ta Ta Ta Ta Ta Ta Ta Ta Ta Ta Ta Ta Ta Ta Ta Ta Ta", "positions_A": "1.95 4.03 41.92; 1.95 0.05 41.92; 5.64 6.11 41.38; 3.10 2.04 41.06; 0.30 8.10 40.95; 0.30 4.12 40.95; 3.09 6.11 41.25; 5.69 2.04 40.95; 4.18 4.24 39.82; 4.18 7.98 39.82; 1.19 4.31 39.23; 1.19 7.91 39.23; 2.79 2.04 38.53; 5.66 6.11 38.11; 2.99 0.01 38.16; 2.99 4.06 38.16; 0.22 2.04 38.11; 3.06 6.11 37.79; 4.60 3.78 36.90; 4.60 0.30 36.90; 1.73 3.80 36.48; 1.73 0.27 36.48; 0.14 6.11 35.65; 3.12 2.04 35.29; 0.09 0.00 35.25; 0.09 4.07 35.25; 2.82 6.11 35.25; 5.77 2.04 34.87; 4.21 4.36 34.02; 4.21 7.86 34.02; 1.32 4.37 33.62; 1.32 7.85 33.62; 2.87 2.04 32.78; 5.69 6.11 32.42; 2.96 0.00 32.38; 2.97 4.07 32.38; 0.23 2.04 32.35; 3.05 6.11 31.98; 4.60 3.77 31.14; 4.60 0.30 31.14; 1.71 3.77 30.75; 1.71 0.30 30.75; 0.16 6.11 29.91; 3.12 2.04 29.54; 0.07 0.00 29.50; 0.07 4.08 29.51; 2.81 6.11 29.48; 5.77 2.04 29.11; 4.21 4.38 28.27; 4.21 7.85 28.26; 1.33 4.38 27.88; 1.32 7.84 27.87; 2.87 2.04 27.03; 5.70 6.11 26.65; 2.96 0.00 26.63; 2.97 4.08 26.63; 0.23 2.04 26.60; 3.05 6.11 26.22; 4.61 3.78 25.40; 4.61 0.30 25.39; 1.71 3.78 25.01; 1.71 0.29 24.99; 0.15 6.11 24.12; 3.12 2.05 23.79; 0.07 0.01 23.76; 0.08 4.06 23.76; 2.81 6.11 23.69; 5.77 2.04 23.37; 4.20 4.33 22.53; 4.21 7.90 22.50; 1.33 4.34 22.13; 1.31 7.87 22.10; 2.85 2.03 21.28; 5.69 6.08 20.99; 2.95 0.02 20.88; 2.97 4.05 20.86; 0.23 2.04 20.85; 3.05 6.11 20.60; 4.65 3.74 19.69; 4.55 0.34 19.57; 1.72 3.80 19.21; 1.69 0.30 19.19; 0.16 6.13 18.55; 3.12 2.07 17.99; 5.82 8.11 17.99; 0.07 4.16 17.97; 2.83 6.16 18.16; 5.75 2.04 17.48; 4.00 4.35 17.16; 4.06 7.80 16.82; 0.26 2.03 6.00; 5.07 3.38 8.18; 0.25 2.01 10.49; 5.09 3.35 12.81; 0.29 2.05 15.38; 1.23 4.74 6.00; 0.26 6.10 8.18; 1.22 4.73 10.51; 0.24 6.09 12.77; 1.17 4.76 14.98; 2.19 7.46 6.00; 1.22 0.67 8.18; 2.18 7.45 10.49; 1.22 0.65 12.84; 2.04 7.50 15.10; 3.15 2.03 6.00; 2.18 3.38 8.18; 3.15 2.03 10.48; 2.19 3.41 12.73; 3.11 2.06 14.74; 4.12 4.74 6.00; 3.15 6.10 8.18; 4.12 4.76 10.50; 3.12 6.12 12.82; 4.10 4.65 15.22; 5.08 7.46 6.00; 4.11 0.67 8.18; 5.07 7.45 10.50; 4.13 0.64 12.76; 5.02 7.39 15.07"}, "run_times": ["structure search with the learned potential PET-MAD and D3 (120 atoms): 258 s on 16 vCPUs (AMD EPYC).", "r²SCAN+rVV10 relaxation of the stack in our DFT code (120 atoms): 2,121 s on 16 vCPUs (AMD EPYC).", "r²SCAN+rVV10 gating of the stack with frozen ions in our DFT code (120 atoms): 1,103 s on 16 vCPUs (AMD EPYC).", "r²SCAN+rVV10 gating of the stack with relaxed ions in our DFT code (120 atoms): 2,823 s on 32 vCPUs (AMD EPYC).", "r²SCAN+rVV10 dielectric response of the bulk crystal in our DFT code (20 atoms): 150 s on 16 vCPUs (AMD EPYC)."]}